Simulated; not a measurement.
{"formula": "Cs3Zr2I9", "space_group": "P6_3/mmc", "property": "electric field gradients and quadrupole couplings", "method": {"name": "r²SCAN+rVV10", "program": "dft", "known_error": "In our tests on 74 crystals, 83 quadrupole couplings of various elements lay typically 10% from the measured ones, and within 25% four times in five, though small ones can be far off."}, "notes": ["The gradients are for atoms at rest. Vzz is the tensor's principal value of largest size. A coupling is the size of eQVzz/h, for the isotope's tabulated quadrupole moment Q (Stone, IAEA, INDC(NDS)-0833, 2021). A site's number counts its element's sites in the structure's order.", "Spin–orbit coupling is left out, which can move the gradients at and beside I. In our tests it moved some heavy elements' by next to nothing, and Bi's in Bi₂Se₃ by over half."], "caution": "The crystal's structure or ground state is in some doubt; see the notes after the results.", "structure": {"cell": {"a": 8.29, "c": 19.889}, "sites": [["Cs", "2b", 0, 0, 0.25], ["Cs", "4f", "1/3", "2/3", 0.0703], ["Zr", "4f", "1/3", "2/3", 0.6706], ["I", "6h", 0.4937, 0.9874, 0.25], ["I", "12k", 0.1677, 0.3354, 0.5884]], "relaxed_in": "r²SCAN+rVV10", "starting_structure": "a measured one from the Crystallography Open Database"}, "values": {"sites": {"Cs1": {"Vzz_1e21_V_per_m2": -4.31, "asymmetry": 0.0, "isotope": "133Cs", "quadrupole_coupling_size_MHz": 0.357, "highest_NQR_line_MHz": 0.077}, "Cs2": {"Vzz_1e21_V_per_m2": 1.18, "asymmetry": 0.0, "isotope": "133Cs", "quadrupole_coupling_size_MHz": 0.098, "highest_NQR_line_MHz": 0.021}, "Zr": {"Vzz_1e21_V_per_m2": -11.3, "asymmetry": 0.0, "isotope": "91Zr", "quadrupole_coupling_size_MHz": 48.0, "highest_NQR_line_MHz": 14.4}, "I1": {"Vzz_1e21_V_per_m2": 14.2, "asymmetry": 0.62, "Vzz_axis": "at right angles to c", "isotope": "127I", "quadrupole_coupling_size_MHz": 237, "highest_NQR_line_MHz": 66.7}, "I2": {"Vzz_1e21_V_per_m2": 18.1, "asymmetry": 0.28, "Vzz_axis": "towards a neighbouring Zr", "isotope": "127I", "quadrupole_coupling_size_MHz": 301, "highest_NQR_line_MHz": 89.0}}}, "ground_state": {"method": "r²SCAN+rVV10", "program": "dft", "energy_above_hull_meV_per_atom": 0, "magnetic_order": "none"}, "notes_on_the_results": {"notes": ["By Löwdin's projections, I1's p orbital along the axis of Vzz holds 1.69 electrons, and the two across it 1.77 each on average; I2's p orbital along the axis of Vzz holds 1.69 electrons, and the two across it 1.81 each on average. These counts move charge from anions to cations, so they compare only between sites with like neighbours, and to about 0.03 electron. In our tests an imbalance of under 0.2 electron followed the gradient poorly.", "The remaining notes are on the crystal's structure and ground state.", "At its size, the gap in r²SCAN+rVV10 is typically 20 to 40% too narrow, by our tests, and can be under half the real one."]}, "run_times": {"this_property": ["r²SCAN+rVV10 single point with electric field gradients (28 atoms, 50 k-points): 33 s on 16 vCPUs (AMD EPYC).", "r²SCAN+rVV10 single point (28 atoms, 50 k-points): 37 s on 16 vCPUs (AMD EPYC).", "Together these used 19 vCPU-minutes."]}}